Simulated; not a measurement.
{"formula": "TiTaZn4", "space_group": "F-43m", "property": "altermagnetism and spin splitting", "method": {"name": "r²SCAN", "program": "dft", "known_error": "Its classing of a given order agreed with a second analysis for all 137 antiferromagnets in our tests, so it is as sure as the calculated order and structure."}, "notes": ["The values leave out spin–orbit coupling.", "The remaining notes are on the crystal's structure and ground state.", "r²SCAN can give a metal moments that are too large, or that the real one lacks, and can choose the wrong order."], "caution": "The crystal's structure or ground state is in some doubt; see the notes after the results.", "structure": {"cell": {"a": 7.054}, "sites": [["Ti", "4a", 0, 0, 0], ["Ta", "4c", 0.25, 0.25, 0.25], ["Zn", "16e", 0.6249, 0.6249, 0.6249]], "relaxed_in": "r²SCAN", "starting_structure": "a calculated one from the Alexandria database"}, "values": {"is_altermagnet": false, "largest_spin_moment_within_a_sphere_μB": 0.82}, "ground_state": {"method": "r²SCAN", "program": "dft", "energy_above_hull_meV_per_atom": 58, "magnetic_order": "antiferromagnetic"}, "notes_on_the_results": {"notes": ["In the calculated order, spins are opposed in 1/4 of the Ta–Ti pairs at 3.05 Å. The real crystal's pattern can be another.", "It isn't an altermagnet, since a translation takes one spin's atoms to the other's, which makes the two spins' bands the same at every k-point. None of the orders that were searched is one.", "The remaining notes are on the crystal's structure and ground state.", "In its magnetic order, a distortion strains the crystal by up to 0.8% and shifts atoms by up to 0.03 Å, which is averaged out in the structure that is given."]}}